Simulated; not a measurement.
{"formula": "Cr2(SO4)3", "space_group": "P2_1/c", "property": "band gap", "method": {"name": "HSE06, without phonons or spin–orbit coupling", "program": "dft", "known_error": "In our tests on 44 magnetic insulators of 3d metals, HSE06 missed the measured gap, mostly an edge of absorption, by 0.7 eV on average, and was usually too wide."}, "notes": ["Excitations within a partly filled d shell can absorb light far below this gap.", "Coordinates of k are in the reciprocal axes of the conventional cell.", "The remaining notes are on the crystal's structure and ground state.", "r²SCAN+U can choose the wrong magnetic order, or give one to a crystal that really has none."], "caution": "The crystal's structure or ground state is in some doubt; see the notes after the results.", "structure": {"cell": {"a": 8.205, "b": 8.499, "c": 14.015, "beta": 124.85}, "sites": [["Cr", "4e", 0.1313, 0.0335, 0.3839], ["Cr", "4e", 0.3671, 0.0354, 0.1141], ["S", "4e", 0.0366, 0.6171, 0.6457], ["S", "4e", 0.2551, 0.1196, 0.6519], ["S", "4e", 0.4548, 0.7477, 0.9929], ["O", "4e", 0.0343, 0.7249, 0.1881], ["O", "4e", 0.1133, 0.5023, 0.7405], ["O", "4e", 0.1206, 0.0792, 0.686], ["O", "4e", 0.1566, 0.0906, 0.5273], ["O", "4e", 0.1692, 0.0742, 0.9486], ["O", "4e", 0.1678, 0.6145, 0.6051], ["O", "4e", 0.2611, 0.6731, 0.9462], ["O", "4e", 0.2986, 0.2109, 0.1764], ["O", "4e", 0.3865, 0.1318, 0.4409], ["O", "4e", 0.437, 0.023, 0.7185], ["O", "4e", 0.4546, 0.6875, 0.3947], ["O", "4e", 0.4863, 0.628, 0.5747]], "relaxed_in": "r²SCAN+U (U = 1 eV on Cr)", "starting_structure": "a calculated one from the Alexandria database"}, "values": {"band_gap_eV": 4.75, "gap_type": "indirect, but nearly direct", "valence_top_at": "zone-boundary point k = (0.5, 0, −0.5)", "conduction_bottom_at": "Γ", "least_direct_gap_eV": 4.78, "least_direct_gap_at": "Γ", "sizes_of_the_largest_moments_within_atomic_spheres_μB": {"Cr": 2.45}}, "ground_state": {"method": "r²SCAN+U", "program": "dft", "energy_above_hull_meV_per_atom": 0, "band_gap_eV": 3.21, "magnetic_order": "antiferromagnetic", "kind_of_order_is_decided_in_this_method": false}, "notes_on_the_results": {"notes": ["The remaining notes are on the crystal's structure and ground state.", "The magnetic order is undecided, since the lowest states are too close to rank with confidence.", "The gap depends on the order: in r²SCAN+U and on the same k-points, another state, with a net moment of 6.0 μB per formula unit, has a gap that is 0.20 eV narrower."]}, "run_times": {"this_property": ["HSE06 single point with band energies (68 atoms, 8 k-points, bands at 4 k-points, spin-polarised): 1.7 min on 32 vCPUs (Intel Xeon)."]}}